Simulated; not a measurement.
{"film": "Rh", "face": "Rh(111)", "precursor": "[RhCl(PF3)2]2", "co_reactants": ["O3"], "about": "A calculated cycle of thermal atomic layer deposition (ALD), in growth on one face of the film itself, so it says nothing of nucleation on another material. Its values are calculated, and use a measurement only where they say so. The precursor and the process may never have been tried, and volatility wasn't calculated. * marks an adsorbed species, (g) a gas and (s) a solid. Formulas show which atoms are joined, and no multiple bonds.", "caveat": "In rev-vdW-DF2's tests of this slab with Cl, CO and an adatom, a finer k-mesh than the energies' moved an energy of adsorption by up to 0.01 eV (0.6%), a wider cell (where the site was the same) by 0.04 eV (2.1%), and more held layers by 0.06 eV (3.0%), where the percentages are of those energies' mean size. The clean slab has no moment in rev-vdW-DF2, but r²SCAN+rVV10 has a magnetic state that is 3 meV an atom lower, which isn't used.", "series": ["Thermal ALD on Rh(111) with O3, in which the metal's precursor changes", "Thermal ALD on Rh(111) from [RhCl(PF3)2]2, in which the co-reactant changes", "Thermal ALD from [RhCl(PF3)2]2 and O3, in which the film or its face changes"], "conditions": "[RhCl(PF3)2]2 at 10 Pa for 2 s, then O3 at 100 Pa for 10 s, each followed by 5 s in vacuum. Single RhCl(PF3)2 units are in equilibrium with larger molecules, which are taken to land as such units with no barrier.", "method": {"slab": "The slab was cut from the crystal at rev-vdW-DF2's lattice (a = 3.811 Å), and is 6.6 Å thick, with its lowest 50% of atoms held.", "dft": "Plane-wave PAW DFT in our DFT code. Each adsorbed fragment and each step was calculated alone on a slab about 11 to 14 Å wide. Learned potentials proposed poses and paths, and rev-vdW-DF2 gave the structures and the adsorbates' harmonic vibrations. r²SCAN+rVV10, optB88-vdW and RPBE are single points on those. optB88-vdW is close kin to rev-vdW-DF2, so their agreement shows little. RPBE has no dispersion, and can leave a molecule unbound on those structures, which acts as a false barrier to its landing, so its kinetics means little for bulky precursors.", "network": "The steps were listed by rule: the loss of each ligand, the scissions of small fragments, chosen transfers of H and of ligands, and the ways to volatile products. A step outside that list may be faster. A metal complex or silane that any of our cycles doses is taken only in the pose in which it lands, even where a step makes it on the face. Some have a form that is lower by 0.2 to about 2 eV, so such a step can be far too slow.", "rates": "Harmonic transition-state theory, on the adsorbates' own modes less a saddle's lowest, with those under 50 cm⁻¹ raised to that, and ideal gases with their full entropy. There's no tunnelling, and equivalent paths count once. Diffusion and a molecule's landing in its adsorbed state are assumed to have no barrier. An atom joins or leaves a solid, with no barrier, as a bare adatom. On a flat face a lone one usually lies well above the solid, so the last ligand may leave more easily at a real step or island. A metal atom can also do so with one of the face's O, as at a kink, and in a further run with one halogen. Either can give etching, which may or may not be real. Where DFT's layers of a compound film's own elements, or of Al or Zn, gather into islands, atoms also pass straight between those and the solids, which can speed etching as well as growth, though a step's values are a lone adatom's. Other atoms first have to leave theirs.", "simulation": "Our own mean-field rate equations, with 15 sites a nm² and nothing fitted to measurements, ran from the clean face for up to 100 cycles. Residues can go on building up for thousands, so even a growth that isn't marked as still changing may later fall, or stop. By-products never return, one with a metal, Si or B but no C or H leaves no faster than its vapour pressure in that functional allows (where it isn't also a reactant, and the calculated solids and 100 Pa of O2 can make it up; RPBE's is often many powers of ten above the others', and can give false etching), and the face keeps its structure. In a cycle, residues stay on top and block the face, and a solid that their chemical potentials favour is only noted. The precursor was also run by itself, on the steps that all its cycles on this face share, and once more with its metal's carbides, nitrides, oxides and phosphides free to grow and one atomic layer of the film within reach. Any carbon of its own can also become graphite, with no barrier, in a third such run, and in no other. In those three its own O, and its N except on a nitride, are crowded as its other fragments are. No other solid has a surface of its own, so the model can miss the growth of an oxide that ends a real window. The cycles ended sooner only where they repeated exactly, or were very slow to integrate. Any others are marked as still changing if their deposit varied by over 5% plus 0.005 atoms a nm² in the last 30, unless they swing. A swing's mean can depend on the time steps. Bare foreign adatoms that are under 1e-20 a site name no solid, unless the face also holds islands of them, or bare carbon chains. A gas whose solids weren't calculated is assumed to have another halide's vapour pressure: RhCl3 takes RhI3's. In rev-vdW-DF2 at 300 °C, 37 pairs of one metal's like chlorides, bromides and iodides, of which at least one was under 100 Pa, differed by a mean 0.8 powers of ten (6% of the free energy of vaporisation), and Mo's and Rh's fluorides by up to 4.", "crowding": "A fragment's binding weakens as in DFT's layers of it, or of one with the same two or more atoms other than H, and steeply beyond the densest, which a small cell can make too sharp for a large ligand. Any other, and NH3, is raised by the layer's spreading pressure times its van der Waals footprint, and if it's volatile by at most its binding. Any attraction in DFT's layers is left out, unless single atoms gather into islands. A gas with a calculated vapour pressure counts as volatile above 1e-4 Pa, a sharp switch that can itself start or stop the growth. Only this cycle's own layers lend their curves, so another cycle on this face may crowd the same fragment differently. A molecule that may lie on top of the layer takes almost no room, so one that evaporates slowly can pile up past a layer. A metal complex's saddle is raised as its reactants are, and any other by the mean of its two sides. There are no hydrogen bonds between unlike species, so NH3 and H2O are hindered too much. In 5678 of our rev-vdW-DF2 calculations of a fragment or a saddle in a layer of another, made after this rule was chosen, the mean rise was 0.52 eV, and 0.80 eV by this rule, whose mean error was 0.50 eV (77% of the rises' mean size). 40% of those layers were of O, CO, Cl or F, and 75% on pure metals. A full layer can jam, since a step's products need their whole size in it, which can give a false lack of growth. Growth can be very sensitive to those sizes: making one residue 7% smaller cut one cycle's a hundredfold, and giving fragments that differ only in H their own sizes, in place of one, moved some onsets by over 200 K, in several functionals alike. The model also assumes that H crowds only H, that bare metal atoms crowd only each other, that a co-reactant's own O, N, halogen, Si, B, Al or Zn species crowd only each other (but for O beside a halide or oxide precursor), and that all the rest crowd each other. In DFT's layers those groups do crowd each other. The assumption stands in for a real layer's defects and for reactions on top of it, so the groups' amounts can add up to more than a real face holds. One further run has a single group."}, "checks_against_measurements": ["This model missed our pass mark against published processes (70% of each outcome right, and temperatures within 50 K, better than guessing their median and 75% in order). So did an earlier version, whose cases guided its changes. It ran at its own doses, on flat faces, and is fitted to no case, but wasn't built blind to any. Growth counted, self-limited or not, at any temperature that the paper tried, unless one foreign solid stayed favoured. The figures are rev-vdW-DF2's. Its new cases are too few for a pass. Of 6 processes that grew the metal, it grew it in 3, but all of those are just old cases with one more dose. In 6 that grew an oxide or a nitride, it grew no metal, but nothing else either. For 7 precursors, its temperatures of decomposition were a mean 219 K from the published ones (42% of the absolute temperature; +162 K with its sign), or 120 K (23%; +40 K) if their carbon can become graphite, against 85 K for guessing their median. Many of the published ones are only upper bounds, and one is disputed. On the old cases, which are no test of the changes, it grew the metal in 19 of the 24 that did (RPBE in 4, and rev-vdW-DF2 in 2 if every adsorbate crowds every other), and wrongly in 3 of the 11 that didn't. It was off by 78 K (16%; +58 K) in 18 lowest reported temperatures of growth, against 47 K for guessing, and by 267 K (50%; +255 K) in 8 of decomposition, or 126 K (24%; +37 K) with graphite, against 86 K. Temperatures outside 50 to 650 °C count as those ends, and without graphite 9 of the 15 precursors didn't decompose below 650 °C. Most of the processes that grew the metal burn the ligands of Ru, Rh or Ir, and none confirms the model's growth from a chloride, or of a silicide or an aluminide.", "Against the tabulated enthalpies of 26 whole reactions of 12 precursors (halides, carbonyls and RuO₄), for each molecule of precursor, the mean absolute error was 1.57 eV (47% of the mean size) in rev-vdW-DF2, 1.59 (47%) in r²SCAN+rVV10, 1.94 (57%) in optB88-vdW and 1.76 (52%) in RPBE. Every one was too far uphill in every method, so the methods' spread doesn't show this error. VASP repeated three of them in all but RPBE, and was a further 0.05 to 0.36 eV uphill (2% to 13% of the error). In rev-vdW-DF2, 93 differences between them of over 0.3 eV (5.1 on average) were 15% off, and 95% had the right sign. So rev-vdW-DF2 missed our pass mark (0.5 eV and 15%). For 3 that burn two precursors' ligands, the mean absolute error was 5.53 eV (8.9% of the mean size) in rev-vdW-DF2, 4.46 (7.1%) in r²SCAN+rVV10, 5.67 (9.1%) in optB88-vdW and 4.88 (7.8%) in RPBE. So rev-vdW-DF2 missed our pass mark (the same).", "Against 15 barriers of small molecules on Ru, Rh, Ir and NiAl, derived from measurements (three are those of functionals that match molecular beams, one of them RPBE), the mean absolute error was 0.41 eV (46% of the mean size) in rev-vdW-DF2, 0.50 (55%) in r²SCAN+rVV10, 0.35 (39%) in optB88-vdW and 0.16 (18%) in RPBE. On average rev-vdW-DF2 put the 7 from the gas 0.56 eV (77%) too low, the 5 splittings on the surface 0.29 eV (31%) too low and the 3 recombinations 0.28 eV (22%) too high. In rev-vdW-DF2, 29 differences between them of over 0.2 eV (0.87 on average) were 58% off, and 86% had the right sign. So rev-vdW-DF2 missed our pass mark (0.2 eV and 25%, with differences under 50% off and 85% right in sign). RPBE met it. Trends between faces are barely tested. No measured case had a halogen, a precursor or a large ligand, or was on Mo or a silicide.", "Against 9 binding energies of H, O and small molecules on Ru, Rh and Ir, derived from measurements, the mean absolute error was 0.33 eV (29% of the mean size) in rev-vdW-DF2, 0.49 (43%) in r²SCAN+rVV10, 0.33 (29%) in optB88-vdW and 0.29 (25%) in RPBE. In rev-vdW-DF2, all of them were too strong. RPBE's error is mostly that of NH₃ and two alkanes, which it binds too weakly or not at all. In rev-vdW-DF2, 7 differences between them of over 0.2 eV (0.61 on average) were 25% off, and 100% had the right sign. So rev-vdW-DF2 missed our pass mark (0.2 eV and 25%, with differences under 50% off and 85% right in sign). Trends between faces are barely tested. No measured case had a halogen, a precursor or a large ligand, or was on Mo or a compound."], "this_network": {"fragments": 25, "steps": {"with a saddle": 21, "with no saddle on their lowest proposed path": 1, "dropped, since a fragment of theirs falls apart by itself": 3}, "layers": 5}, "how_steps_are_given": "Each functional's list is the reaction energy and the barrier (electronic, in eV), and log10 of the rate constant per second at 200, 300 and 400 °C. All are for the bare face, and count from reactants that lie apart, so crowding changes them. A rate is the constant times each reactant's coverage, and a landing's is for one site at its dose's pressure. The bonds and the prefactor are rev-vdW-DF2's, and the prefactor goes with the electronic barrier at 300 °C. The lists of fastest steps rank only scissions, chosen transfers and desorption, and not additions or most other reverse steps, which may be faster.", "cycle": {"simulation": "rev-vdW-DF2's at 400 °C", "outcome": "no growth of Rh, with solid RhO2 favoured", "route": "A closed route for one unit of film, which doesn't run at any useful rate. It's pieced together from the commonest steps in any of that simulation's cycles, with a preference for taking up a co-reactant and for ordinary by-products.", "net": {"reaction": "RhCl(PF3)2(g) + 2 O3(g) → Rh(s) + 2 POF3(g) + 1/2 Cl2(g) + 2 O2(g)", "electronic energy, and free energy at 200, 300 and 400 °C with each gas at 1 bar, in eV": {"rev-vdW-DF2": [-7.42, -8.21, -8.38, -8.54], "r²SCAN+rVV10": [-8.55, -9.34, -9.51, -9.67], "optB88-vdW": [-7.48, -8.28, -8.44, -8.6], "RPBE": [-7.11, -7.91, -8.07, -8.23]}, "agreement": "The functionals agree on the sign at 300 °C, where they differ by up to 1.44 eV, or 17% of its mean size.", "by_other_methods": {"about": "Enthalpy at 298 K, partly from measurement. The gases and the solid's free atoms are in each method, in Gaussians, with rev-vdW-DF2's vibrations. The atoms condense by their elements' measured enthalpies of sublimation (CRC Handbook, 2000), and a compound forms from its elements in rev-vdW-DF2. It has no spin–orbit coupling, whose lowering of a heavy atom would put deposition further downhill. No rate or simulation uses it. Against the tabulated enthalpies of 12 reductions of gaseous halides and oxides by H₂, the mean absolute error was 0.46 eV (20% of the mean size) in ωB97M-V, 0.55 (23%) in ωB97M(2) and 0.35 (15%) in CCSD(T). So ωB97M-V missed our pass mark (0.5 eV and 15%). On the 26 reactions by which the slabs' methods were checked, the mean absolute error was 0.72 eV (21% of the mean size) in ωB97M-V, 0.85 (25%) in ωB97M(2) and 0.32 (9.4%) in CCSD(T). On the 3 that burn ligands, the mean absolute error was 1.68 eV (2.7% of the mean size) in ωB97M-V, 1.68 (2.7%) in ωB97M(2) and 0.32 (2.1%) in CCSD(T) (on the 1 that gave a value). No scored case had Rh or Ir.", "enthalpy_at_25_°C_eV": {"CCSD(T)": -8.66, "ωB97M-V": -9.24, "ωB97M(2)": -8.84}}}, "doses": [{"dose": "[RhCl(PF3)2]2", "sum": "RhCl(PF3)2(g) + 2 O* → Rh(s) + 2 POF3(g) + 1/2 Cl2(g)", "steps": [{"step": "RhCl(PF3)2(g) → RhCl(PF3)2*", "rev-vdW-DF2": [-3.33, 0.0, -0.9, 1.1, 2.5], "r²SCAN+rVV10": [-3.86, 0.0, -2.0, 0.2, 1.8], "optB88-vdW": [-3.39, 0.0, -1.2, 0.9, 2.3], "RPBE": [-1.48, 0.0, 2.7, 3.6, 3.6]}, {"step": "RhCl(PF3)2* → RhCl(PF3)* + PF3*", "rev-vdW-DF2": [-0.41, 0.13, 11.8, 12.0, 12.2], "r²SCAN+rVV10": [-0.51, 0.19, 11.1, 11.5, 11.7], "optB88-vdW": [-0.37, 0.13, 11.8, 12.0, 12.2], "RPBE": [-0.46, 0.08, 12.3, 12.5, 12.6], "bonds_at_the_saddle": "Rh–P 3.09 Å", "log10_prefactor": 13.1}, {"step": "RhCl(PF3)* → RhCl* + PF3*", "rev-vdW-DF2": [0.23, 0.46, 8.0, 8.9, 9.5], "r²SCAN+rVV10": [0.29, 0.5, 7.6, 8.6, 9.2], "optB88-vdW": [0.2, 0.46, 8.0, 8.8, 9.4], "RPBE": [0.17, 0.53, 7.3, 8.3, 9.0], "bonds_at_the_saddle": "Rh–P 3.26 Å", "log10_prefactor": 12.9}, {"step": "PF3* + O* → POF3*", "times": "2", "rev-vdW-DF2": [0.77, 0.87, 3.3, 4.9, 6.1], "r²SCAN+rVV10": [0.77, 0.94, 2.7, 4.4, 5.6], "optB88-vdW": [0.76, 0.86, 3.5, 5.1, 6.2], "RPBE": [0.86, 0.94, 2.6, 4.3, 5.6], "bonds_at_the_saddle": "O–P 2.14 Å", "log10_prefactor": 12.6}, {"step": "POF3* → POF3(g)", "times": "2", "rev-vdW-DF2": [0.49, 0.49, 12.0, 12.8, 13.1], "r²SCAN+rVV10": [0.7, 0.7, 9.7, 10.9, 11.7], "optB88-vdW": [0.52, 0.52, 11.7, 12.5, 13.1], "RPBE": [-0.48, 0.0, 13.0, 13.1, 13.1], "log10_prefactor": 17.0}, {"step": "RhCl* → Rh* + Cl*", "rev-vdW-DF2": [-0.02, 0.23, 10.1, 10.5, 10.8], "r²SCAN+rVV10": [-0.03, 0.24, 10.0, 10.4, 10.8], "optB88-vdW": [0.03, 0.26, 9.7, 10.2, 10.6], "RPBE": [0.07, 0.32, 9.2, 9.7, 10.2], "bonds_at_the_saddle": "Rh–Cl 2.86 Å", "log10_prefactor": 12.5}, {"step": "2 Cl* → Cl2(g)", "times": "1/2", "note": "No minimum was found for Cl2*, whose pieces stand for it.", "rev-vdW-DF2": [4.38, 4.38, -30.0, -22.0, -16.4], "r²SCAN+rVV10": [5.01, 5.01, -36.7, -27.6, -21.2], "optB88-vdW": [4.31, 4.31, -29.2, -21.4, -15.9], "RPBE": [3.31, 3.31, -18.7, -12.7, -8.5], "log10_prefactor": 16.4}, {"step": "Rh* → Rh(s)", "reaction_energy_eV": {"rev-vdW-DF2": -1.55, "r²SCAN+rVV10": -1.62, "optB88-vdW": -1.47, "RPBE": -1.36}}]}, {"dose": "O3", "sum": "2 O3(g) → 2 O2(g) + 2 O*", "steps": [{"step": "O3(g) → O2* + O*", "times": "2", "note": "No minimum was found for O3*, whose pieces stand for it.", "rev-vdW-DF2": [-5.22, 0.0, 5.1, 5.0, 5.0], "r²SCAN+rVV10": [-5.83, 0.0, 5.1, 5.0, 5.0], "optB88-vdW": [-5.32, 0.0, 5.1, 5.0, 5.0], "RPBE": [-4.15, 0.0, 5.1, 5.0, 5.0]}, {"step": "O2* → O2(g)", "times": "2", "rev-vdW-DF2": [1.7, 1.7, -1.0, 2.1, 4.2], "r²SCAN+rVV10": [1.71, 1.71, -1.1, 2.0, 4.1], "optB88-vdW": [1.73, 1.73, -1.3, 1.8, 3.9], "RPBE": [0.92, 0.92, 7.3, 8.9, 10.0], "log10_prefactor": 17.0}]}]}, "competing_reactions": {"fastest_steps_of_each_reactant_and_ligand": {"RhCl(PF3)2*": [{"step": "RhCl(PF3)2* → Rh(PF3)2* + Cl*", "rev-vdW-DF2": [-0.06, 0.07, 12.2, 12.3, 12.4], "r²SCAN+rVV10": [0.01, 0.2, 10.8, 11.2, 11.5], "optB88-vdW": [-0.04, 0.06, 12.3, 12.5, 12.5], "RPBE": [-0.27, 0.0, 13.0, 13.1, 13.1], "bonds_at_the_saddle": "Rh–Cl 3.15 Å", "log10_prefactor": 13.0}, {"step": "RhCl(PF3)2* → RhCl(PF3)* + PF3*", "values": "as above"}, {"step": "RhCl(PF3)2* → RhCl(PF3)2(g)", "rev-vdW-DF2": [3.33, 3.33, -16.4, -10.4, -6.2], "r²SCAN+rVV10": [3.86, 3.86, -22.2, -15.1, -10.2], "optB88-vdW": [3.39, 3.39, -17.1, -11.0, -6.7], "RPBE": [1.48, 1.48, 3.2, 5.8, 7.6], "log10_prefactor": 18.8}], "PF3*": [{"step": "PF3* → PF2* + F*", "rev-vdW-DF2": [0.43, 1.0, 2.6, 4.4, 5.6], "r²SCAN+rVV10": [0.32, 1.05, 2.0, 3.9, 5.3], "optB88-vdW": [0.46, 1.03, 2.2, 4.1, 5.4], "RPBE": [0.61, 1.19, 0.5, 2.7, 4.2], "bonds_at_the_saddle": "P–F 2.23 Å", "log10_prefactor": 13.1}, {"step": "PF3* → PF3(g)", "rev-vdW-DF2": [1.81, 1.81, -1.8, 1.4, 3.5], "r²SCAN+rVV10": [2.28, 2.28, -6.7, -2.7, 0.1], "optB88-vdW": [1.81, 1.81, -1.8, 1.4, 3.6], "RPBE": [1.2, 1.2, 4.7, 6.7, 8.1], "log10_prefactor": 17.3}]}, "the_precursor_alone": {"about": "One dose and purge of the precursor on the clean face at 400 °C, in rev-vdW-DF2's simulation.", "gases_given_off_less_taken_up_per_nm2": {"PF3(g)": 16, "[RhCl(PF3)2]2(g)": -3.3, "RhCl(PF3)2(g)": -1.6, "Cl2(g)": 0.57}, "left_on_each_nm2": {"Cl*": 7.1}, "doubt": "For its gases to leave at 400 °C, the model's crowding has to weaken their binding: Cl2's by at least 2.1 eV. On a real face they may stay, or react in another way.", "one_of_its_routes": "[RhCl(PF3)2]2(g) → 2 Rh(s) + 4 PF3(g) + 2 Cl*", "steps": [{"step": "[RhCl(PF3)2]2(g) → 2 RhCl(PF3)2*", "rev-vdW-DF2": [-4.31, 0.0, 3.5, 3.5, 3.4], "r²SCAN+rVV10": [-5.19, 0.0, 3.5, 3.5, 3.4], "optB88-vdW": [-4.4, 0.0, 3.5, 3.5, 3.4], "RPBE": [-1.32, 0.0, 3.5, 2.3, 0.3]}, {"step": "RhCl(PF3)2* → RhCl(PF3)* + PF3*", "times": "2", "values": "as above"}, {"step": "RhCl(PF3)* → RhCl* + PF3*", "times": "2", "values": "as above"}, {"step": "PF3* → PF3(g)", "times": "4", "values": "as above"}, {"step": "RhCl* → Rh* + Cl*", "times": "2", "values": "as above"}, {"step": "Rh* → Rh(s)", "times": "2", "values": "as above"}]}, "by_thermodynamics": {"about": "Each reactant's most favourable overall reaction by itself or with the film, whatever its rate, among the calculated solids and this network's gases, by rev-vdW-DF2's free energy at 300 °C.", "[RhCl(PF3)2]2": {"reaction": "[RhCl(PF3)2]2(g) → 2 Rh(s) + 4 PF3(g) + Cl2(g)", "electronic energy, and free energy at 200, 300 and 400 °C with each gas at 1 bar, in eV": {"rev-vdW-DF2": [3.83, 0.48, -0.14, -0.76], "r²SCAN+rVV10": [5.17, 1.83, 1.2, 0.59], "optB88-vdW": [3.93, 0.59, -0.03, -0.65], "RPBE": [3.63, 0.29, -0.34, -0.95]}, "agreement": "The functionals disagree on the sign at 300 °C, where they differ by up to 1.54 eV, or 360% of its mean size."}, "O3": {"reaction": "3/2 Rh(s) + O3(g) → 3/2 RhO2(s)", "electronic energy, and free energy at 200, 300 and 400 °C with each gas at 1 bar, in eV": {"rev-vdW-DF2": [-5.55, -4.43, -4.21, -3.99], "r²SCAN+rVV10": [-6.35, -5.22, -5.01, -4.79], "optB88-vdW": [-5.94, -4.82, -4.6, -4.38], "RPBE": [-4.22, -3.1, -2.88, -2.67]}, "agreement": "The functionals agree on the sign at 300 °C, where they differ by up to 2.13 eV, or 51% of its mean size."}}, "decomposition_in_the_gas": {"method": "Single points in Gaussian bases in our DFT code, on PBE0-D3(BJ) structures, for the single steps that a search with the learned potential OrbMol-v2 found likeliest. Saddles have transition-state theory's rates, and bonds that break without one a ceiling, from rejoining at every collision. The rates are for 10 Pa of the vapour in 100 Pa of N2, and are forward ones alone, so less is lost where the products rejoin. Surfaces, chains and routes of several steps aren't counted, and can be far faster. Against 5 measured rates of silanes' and aluminium alkyls' eliminations at high pressure, the rates were off by a mean factor of 18.1 in ωB97M-V, 19.8 in PBE0-D3(BJ) and 86.0 in r²SCAN-D4. As free-energy barriers, in ωB97M-V, 8 differences between them of over 0.2 eV (0.68 on average) were 29% off, and 100% had the right sign. So ωB97M-V missed our pass mark (tenfold, with differences under 50% off and 85% right in sign). No transition metal's rate was checked, nor the slowing at low pressure. These rates aren't in the simulation.", "[RhCl(PF3)2]2": {"fastest_at_400_°C": "Rh2Cl2(PF3)4 → Rh2Cl2(PF3)3 + PF3", "log10 of a ceiling on the calculated channels' forward rate per second at 200, 300 and 400 °C": {"ωB97M-V": [-3.0, 1.0, 3.8], "PBE0-D3(BJ)": [-5.1, -0.7, 2.4], "r²SCAN-D4": [-7.0, -2.3, 1.1], "ωB97M(2)": [-5.8, -1.3, 1.9]}, "notes_on_the_results": {"doubts": ["The splitting of Rh2Cl2(PF3)4 isn't counted as decomposition. In ωB97M-V, under 0.1% of the formula units in 10 Pa are single RhCl(PF3)2 at 100 °C, and 0.626% at 400 °C. The total lacks their reactions with each other, and the oligomers' own channels, but for a neutral ligand's loss."]}}, "O3": {"fastest_at_400_°C": "O3 → O2 + O", "log10 of a ceiling on the calculated channels' forward rate per second at 200, 300 and 400 °C": {"ωB97M-V": [0.5, 1.8, 2.7], "PBE0-D3(BJ)": [0.5, 1.8, 2.7], "r²SCAN-D4": [-1.4, 0.2, 1.4], "ωB97M(2)": [0.3, 1.6, 2.5], "CCSD(T)": [-1.6, 0.1, 1.3]}}}}, "simulated_growth": {"about": "Simulated every 25 °C. Growth is the metal's atoms a nm² in the last cycle, and counts from 0.15. It's unlimited, as in chemical vapour deposition, if it's over 30 or if a dose of the precursor by itself still deposits over a quarter as much after 200 to 1,900 s of it, on the shared steps, which lack any traps or routes that this cycle's add. That deposit may then still be changing, by tenfold or more. What one reactant deposits otherwise is named at about that share, and etching is a net loss of the metal. Such rates assume an endless supply of gas. Self-limited growth needn't be saturated, since the cycle may clear the residues that stop a reactant by itself. A window is where growth is self-limited, the metal's share of the deposit is within 9 at.% of the film's, the precursor doesn't go on depositing with its residues, and no foreign solid is named. One is named only if it's favoured at the end of every dose (in unlimited growth, of the precursor's), among the elements and the incomplete set of compounds, nearly all binary, that were calculated. The face also has to hold over one atom a nm² of each of its foreign elements, even if only in whole ligands, so a solid may be favoured within a window too. Of several, the one that gains most for each of its atoms is named, though another may be more stable. All four functionals put every checked deposition from a halide, a carbonyl or RuO4 too far uphill, by about half of its enthalpy's mean size, so a lack of growth, or etching, may be false even where they agree.", "doubt": "RhCl3 (which is assumed to be as volatile as RhI3) or RhO2 leaves as fast as its vapour pressure in the model allows at 550 to 625 °C in r²SCAN+rVV10; 525 °C in optB88-vdW; 350 °C in RPBE. That rate is an upper bound, and the pressure can be several powers of ten off, so any etching, onset or end of growth there is unsure.", "rev-vdW-DF2": {"outcomes": {"50 to 75 °C": "no growth of Rh", "100 to 425 °C": "no growth of Rh, with solid RhO2 favoured", "450 °C": "unlimited growth, with solid RhO2 favoured", "475 to 650 °C": "unlimited growth"}, "°C": [100, 150, 200, 250, 300, 350, 400], "Rh in a cycle": [0, 0, 0, 0, 0, 0, 0], "Rh from the precursor alone": [0, 0, 0, 0.012, 0.007, 0.14, 1.1], "at_400_°C_where_the_cycles_give_no_growth": {"left_on_each_nm2": {"O*": 9.2}, "most_limiting_step": "2 O* → O2*, in the dose and purge of O3. Its barrier on the bare face is 2.81 eV. Made ten times faster both ways, it raises the growth a few cycles later from 4.1e-06 to 0.63, the most of 15 tried that pile up no residue. Over the last 20 of 200 more cycles the mean growth is 0.63 with that haste, and 4.1e-06 without."}}, "r²SCAN+rVV10": {"outcomes": {"50 to 400 °C": "no growth of Rh, with solid RhO2 favoured", "425 to 475 °C": "no growth of Rh, with solid Rh2O3 favoured", "500 to 650 °C": "unlimited growth"}, "°C": [100, 150, 200, 250, 300, 350, 400], "Rh in a cycle": [0, 0, 0, 0, 0, 0, 0], "Rh from the precursor alone": [0, 0, 0, 0, 0.018, 0.0062, 0.12], "at_400_°C_where_the_cycles_give_no_growth": {"left_on_each_nm2": {"O*": 15}}}, "optB88-vdW": {"outcomes": {"50 to 100 °C": "no growth of Rh", "125 to 400 °C": "no growth of Rh, with solid RhO2 favoured", "425 to 500 °C": "unlimited growth, with solid RhO2 favoured", "525 to 650 °C": "unlimited growth"}, "°C": [100, 150, 200, 250, 300, 350, 400], "Rh in a cycle": [0, 0, 0, 0, 0, 0, 0], "Rh from the precursor alone": [0, 0, 0, 0.018, 0.011, 0.2, 1.5], "at_400_°C_where_the_cycles_give_no_growth": {"left_on_each_nm2": {"O*": 8.9}, "most_limiting_step": "2 O* → O2*, in the dose and purge of O3. Its barrier on the bare face is 2.80 eV. Made ten times faster both ways, it raises the growth a few cycles later from 0.00015 to 0.69, the most of 14 tried that pile up no residue. Over the last 20 of 200 more cycles the mean growth is 0.69 with that haste, and 0.00015 without."}}, "RPBE": {"outcomes": {"50 to 350 °C": "no growth of Rh, with solid RhO2 favoured", "375 to 400 °C": "no growth of Rh", "425 to 650 °C": "unlimited growth"}, "°C": [100, 150, 200, 250, 300, 350, 400], "Rh in a cycle": [0, 0, 0, 0, 0, -0.068, -0.082], "Rh from the precursor alone": [0.0052, 0, 0, 0.047, 0.54, 2.9, 10], "at_400_°C_where_the_cycles_give_no_growth": {"left_on_each_nm2": {"O*": 7.9}, "most_limiting_step": "2 O* → O2*, in the dose and purge of O3. Its barrier on the bare face is 2.69 eV. Made ten times faster both ways, it raises the growth a few cycles later from -0.082 to 0.59, the most of 11 tried that pile up no residue. Over the last 20 of 200 more cycles the mean growth is 0.59 with that haste, and -0.082 without."}}, "rev-vdW-DF2, if every adsorbate crowds every other": {"50 to 75 °C": "no growth of Rh", "100 to 425 °C": "no growth of Rh, with solid RhO2 favoured", "450 °C": "unlimited growth, with solid RhO2 favoured", "475 to 650 °C": "unlimited growth"}, "rev-vdW-DF2, if a metal atom can join or leave the film with one halogen, as at a kink": {"50 to 425 °C": "no growth of Rh, with solid RhO2 favoured", "450 °C": "unlimited growth, with solid RhO2 favoured", "475 to 650 °C": "unlimited growth"}}, "one_simulated_cycle": {"about": "Cycle 3 of rev-vdW-DF2's simulation at 400 °C, on each nm². Only the largest amounts are given.", "doses": [{"dose": "[RhCl(PF3)2]2", "gases_given_off_less_taken_up": {"O2(g)": 0.26}, "left_after_its_purge": {"O*": 8.7}}, {"dose": "O3", "gases_given_off_less_taken_up": {"O2(g)": 22000000, "O3(g)": -15000000}, "left_after_its_purge": {"O*": 9.2}}]}, "simulated_window_up_to_400_°C": {"rev-vdW-DF2": "none", "r²SCAN+rVV10": "none", "optB88-vdW": "none", "RPBE": "none", "agreement": "No functional has one.", "rev-vdW-DF2, if every adsorbate crowds every other": "none", "rev-vdW-DF2, if a metal atom can join or leave the film with one halogen, as at a kink": "none"}}